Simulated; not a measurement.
{"formula": "La3Rh8Pd", "space_group": "R-3m", "property": "relaxed structure and formation energy", "method": {"name": "r²SCAN", "program": "dft", "known_error": "On alloys and other crystals with few anions or none in our tests, it missed measured formation enthalpies by 0.05 eV per atom and volumes by 1.5% on average. Its competing phases and elements may have used any of our builds. Put on one zero, their energies agreed within 0.13 meV per atom in nine of ten, but about one magnetic run in fifty ended in another state."}, "notes": ["A learned potential took the relaxation's first steps, and DFT finished it. No distortion of lower symmetry was looked for, except any that an order of spins or orbitals brings, so the crystal may be unstable against one.", "The hull is built from a list of measured and predicted phases of these elements, in the same method. Most of those were relaxed by a learned potential and then loosely by DFT, which in a few left the potential's cell as it was.", "In our tests the cohesive energies of 22 transition metals missed by 0.4 eV per atom on average, and a compound carries its elements' errors in proportion.", "The states at the Fermi level are averaged over about 0.1 eV.", "A label such as La1 counts that element's sites, in the structure's order.", "The formation energy is relative to double hcp La, fcc Rh and fcc Pd (ferromagnetic in r²SCAN, unlike the real metal; the moments lower that metal by about 10 meV per Pd atom).", "Our list of phases has no other structure of this formula, so none was compared."], "values": {"formation_energy_eV_per_atom": -0.573, "energy_above_hull_meV_per_atom": 9, "cohesive_energy_eV_per_atom": 5.52, "band_gap_eV": 0.0, "states_at_fermi_level_per_eV_per_atom": 0.86, "unenhanced_sommerfeld_coefficient_mJ_per_K2_per_mol_of_atoms": 2.02, "density_g_per_cm3": 10.24, "volume_Å3_per_atom": 18.2, "magnetic_order": "none", "dimensions_of_bonding": 3, "is_polar": false, "nearest_neighbours_Å": {"Rh–Rh": 2.62, "Rh–Pd": 2.77, "La–Rh": 3.06}, "neighbours": {"La1": "18 Rh (6 at 3.08 and 12 at 3.42 Å) and 2 La at 3.65 Å", "La2": "9 Rh (6 at 3.06 and 3 at 3.45 Å), 3 Pd at 3.18 Å and 4 La (3 at 3.46 and 1 at 3.65 Å)", "Rh1": "9 Rh (3 at 2.62, 3 at 2.66 and 3 at 3.08 Å) and 3 La at 3.08 Å", "Rh2": "6 Rh (1 at 2.62, 3 at 2.66 and 2 at 2.67 Å), 1 Pd at 2.77 Å and 5 La (2 at 3.06, 2 at 3.42 and 1 at 3.45 Å) [icosahedron]", "Pd": "6 Rh at 2.77 Å and 6 La at 3.18 Å [icosahedron]"}, "lowest_mixture_of_other_formulas": [{"formula": "LaRh3", "space_group": "P6_3/mmc", "share_of_atoms": 0.889, "formation_energy_eV_per_atom": -0.553, "structure_is_from": "the Materials Project"}, {"formula": "LaPd3", "space_group": "Pm-3m", "share_of_atoms": 0.111, "formation_energy_eV_per_atom": -0.82, "structure_is_from": "the Materials Project"}], "energy_above_that_mixture_meV_per_atom": 9}, "structure": {"cell": {"a": 5.33, "c": 26.64}, "sites": [["La", "3a", 0, 0, 0], ["La", "6c", 0, 0, 0.1369], ["Rh", "6c", 0, 0, 0.3324], ["Rh", "18h", 0.1664, 0.8336, 0.253], ["Pd", "3b", 0, 0, 0.5]], "relaxed_in": "r²SCAN", "before_relaxation": {"source": "a guess, made by putting other elements into another crystal's structure, and relaxing or resizing it with learned potentials", "space_group": "R-3m", "cell": {"a": 5.356, "c": 26.387}, "sites": [["La", "3a", 0, 0, 0], ["La", "6c", 0, 0, 0.136], ["Rh", "6c", 0, 0, 0.3331], ["Rh", "18h", 0.1657, 0.8343, 0.2524], ["Pd", "3b", 0, 0, 0.5]]}}, "notes_on_the_results": {"notes": ["The relaxed crystal is itself among the listed phases, one built by analogy with a form of La₃Rh₈Pt.", "No lower state came from starting with parallel or opposed spins."]}, "run_times": {"relaxation_and_ground_state": ["The learned potential PET-MAD, first guess at the structure, which DFT may not use (12 atoms): 14 s on 4 vCPUs (AMD EPYC).", "r²SCAN single point, 16 runs (12 atoms): from 12 s (196 k-points, light settings) to 32 s (196 k-points, spin-polarised, light settings) on 4 vCPUs (AMD EPYC), summing to 6.0 min.", "r²SCAN single point, 4 runs (spin-polarised, light settings): from 15 s (24 atoms, 98 k-points) to 30 s (24 atoms, 100 k-points) on 16 vCPUs (AMD EPYC), summing to 97 s.", "r²SCAN relaxation (12 atoms, 196 k-points, 4 steps): 8 s on 16 vCPUs (AMD EPYC).", "r²SCAN single point with band energies (12 atoms, 242 k-points, bands at 150 k-points): 17 s on 16 vCPUs (AMD EPYC).", "Together these used 58 vCPU-minutes."]}}